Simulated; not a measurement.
{"formula": "TaV2", "space_group": "Fd-3m", "property": "relaxed structure and ground state", "method": {"name": "rev-vdW-DF2", "program": "VASP 6.6.1", "in_general": "The crystal is relaxed with density functional theory in VASP, a plane-wave PAW code, using rev-vdW-DF2, a nonlocal van der Waals functional, with spin. DFT starts from a learned potential's guess (PET-MAD or PET-OMat) where that lies near the starting structure, and from the starting structure too where the guess goes far. A few collinear magnetic orders are tried wherever a moment survives, and the relaxation keeps the starting symmetry unless such an order lowers it. All this is at 0 K, for perfectly ordered crystals, without zero-point energy, spin–orbit coupling or a Hubbard U. VASP gives the energies, forces and stresses, and our own optimiser moves the atoms and the cell, with the stress corrected for the finite cutoff."}, "values": {"volume_Å3_per_atom": 14.83, "density_g_per_cm3": 10.55, "formation_energy_eV_per_atom": -0.101, "band_gap_eV": 0.0, "magnetic_order": "none"}, "structure": {"origin_choice": 2, "cell": {"a": 7.087}, "sites": [["Ta", "8a", 0.125, 0.125, 0.125], ["V", "16d", 0.5, 0.5, 0.5]], "relaxed_in": "rev-vdW-DF2", "starting_structure": "a measured one from the Crystallography Open Database", "before_relaxation": {"space_group": "Fd-3m", "origin_choice": 2, "cell": {"a": 7.16}, "sites": [["Ta", "8a", 0.125, 0.125, 0.125], ["V", "16d", 0.5, 0.5, 0.5]]}}, "measured": ["Measured at an unlisted temperature: a = 7.160 Å (Vestnik Moskovskogo Universiteta, Khimiya 11, 696, 1970; COD 1527465). The relaxed volume is 3.0% smaller."], "notes_on_the_results": {"notes": ["Relaxed TaV₂: space group Fd-3m, 6 atoms in the primitive cell, 14.83 Å³ per atom, 10.55 g/cm³", "Neighbours: Ta has 12 V at 2.94 Å and 4 Ta at 3.07 Å. V has 6 V at 2.51 Å and 6 Ta at 2.94 Å [icosahedron].", "Formation energy: −0.101 eV per atom, from bcc Ta (space group Im-3m) and bcc V (space group Im-3m).", "Magnetism: no moments. No lower state came from starting with parallel or opposed spins. The first, coarse run had moments, which died in the relaxation.", "Band gap (rev-vdW-DF2): none, so it is a metal. The density of states at the Fermi level, averaged over about 0.1 eV, is 1.73 per eV per atom."]}, "run_times": {"this_calculation": ["VASP, rev-vdW-DF2 single point, 12 runs: from 32 s (6 atoms, 4×4×4 k-mesh, spin-polarised, light settings) to 2.6 min (12 atoms, 216 k-points, spin-polarised, light settings) on 16 vCPUs, summing to 16 min.", "The learned potential PET-OMat, finite-difference Hessian to precondition DFT's relaxation, 2 runs (6 atoms): 6 to 8 s each on 4 vCPUs (Intel Xeon).", "VASP, rev-vdW-DF2 relaxation, 2 runs (6 atoms, 6×6×6 k-mesh, spin-polarised): 82 s (2 steps) and 3.9 min (3 steps) on 16 vCPUs.", "VASP, rev-vdW-DF2 single point with band energies (6 atoms, 8×8×8 k-mesh, bands at 68 k-points): 93 s on 16 vCPUs (AMD EPYC).", "Together these used 6.2 vCPU-hours."]}}